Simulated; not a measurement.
{"formula": "Ag3CrF6", "space_group": "R-3c", "property": "lattice thermal conductivity", "of": {"temperature_K": 600}, "method": {"name": "the phonons' Boltzmann equation with three-phonon, four-phonon and isotope scattering but none by spins, and wave-like tunnelling between branches, on forces from r²SCAN+U", "program": "The DFT code, phono3py 4.13 and FourPhonon 1.3, with our own scripts for the force constants", "known_error": "In our tests near 300 K, some in PBEsol, crystals that were too anharmonic for this method or had imaginary modes came out at 0.3 to 4 times the measured value."}, "notes": ["The crystal is taken as perfectly ordered, and any mixing of its elements on one kind of site, as in a solid solution, would usually lower the conductivity, and greatly if their masses differ widely.", "The forces are those of the ferromagnetic state that was calculated, at 0 K. Heat that the spins carry is left out, and so is their scattering of phonons. That scattering would lower the lattice's part, above all where the spins are disordered. In our test at 300 K, MnF₂, MnO and MnTe, and NiO and Fe₂O₃ with a U, came out at 0.7 to 1.4 times their measured conductivities, but Cr₂O₃ at 3.4 times.", "Wavevectors q are in the reciprocal axes of the conventional cell.", "The remaining notes are on the crystal's structure and ground state.", "In our tests on five chlorides and bromides, the gap in r²SCAN with a U was up to 1.5 eV too narrow. We have tested no fluoride, whose gap may be several eV too narrow.", "r²SCAN+U can choose the wrong magnetic order, or give one to a crystal that really has none."], "caution": "Some of these results are doubtful; see the notes after them.", "values": {"conductivity_W_per_m_K": null}, "structure": {"cell": {"a": 9.554, "c": 11.011}, "sites": [["Ag", "18e", 0.3476, 0, 0.25], ["Cr", "6b", 0, 0, 0], ["F", "36f", 0.0312, 0.1807, 0.4038]], "relaxed_in": "r²SCAN+U (U = 1 eV on Cr)", "starting_structure": "a calculated one from the Alexandria database"}, "ground_state": {"method": "r²SCAN+U", "program": "dft", "energy_above_hull_meV_per_atom": 26, "magnetic_order": "ferromagnetic", "kind_of_order_is_decided_in_this_method": false}, "notes_on_the_results": {"notes": ["The conductivity isn't settled, since in displacements as large as thermal motion's at 600 K the cubic forces are 33.4% of the harmonic ones, and we trust force constants of the lattice at rest only up to 30%. The fitted force constants give no imaginary phonon.", "Its phonons' widths are on average 63.0% of their frequencies, counting none as over 100%, where we trust this perturbation theory only up to 8%. Without four-phonon scattering, whose calculated rates are unsure once they are so high, the mean width would be 30.2%. The solution itself came to 0.59 W/(m K), as a mean over directions. That and the figures below may be far off, and count as no values. In our tests, crystals that were too anharmonic mostly came out at 0.4 to 0.9 times their measured conductivities, but CuI at 4 times. The force constants were fitted to the forces in 70 randomly displaced supercells, with Born charges found by perturbation theory with PBEsol+U, on the crystal as relaxed in that, with a U of 2.8 eV on Cr.", "By direction, the solution came to 0.61 W/(m K) in the plane of a and b, and 0.56 along c.", "The heat capacity is 2.76 MJ/(m³ K). In displacements as large as classical thermal motion's, the cubic forces are 33% of the harmonic ones. The strongest bonds set that figure, which says little of a loosely held atom. Over all the modes, most of which carry little heat, the phonons' widths are on average 63.0% of their frequencies, and would be 30.2% without four-phonon scattering. Four-phonon collisions make 60% of the scattering of those that carry the heat.", "Half of the heat is carried by phonons below 76 cm⁻¹, and nine tenths below 516, in a spectrum that reaches 563 and whose widest gap runs from 318 to 419. Half is carried by free paths of over 0.10 nm, in modes that hold 7.0% of the heat capacity. Half is carried by phonons that are faster than 1.1 km/s, and half by those that live longer than 0.10 ps. These medians follow whichever modes still carry the heat, so more scattering can raise them.", "By frequency, in steps of 100 cm⁻¹ from zero, the shares of the heat are 57, 12, 11, 2, 4 and 14%. By branch, counted from the lowest at each wavevector, the first 6 carry 14, 11, 6, 4, 2 and 2%, and the other 54 together 61%.", "These are the 8 modes with the largest shares of the heat on this mesh of 375 wavevectors, each with its number of equivalent wavevectors, its frequency, speed and lifetime, and their joint share: branch 1 at q = (1/5, 0, 1/5), ×6, 12 cm⁻¹, 1.4 km/s, 2.2 ps, 3.4%; branch 3 at q = (1/5, 0, 0), ×6, 27 cm⁻¹, 3.0 km/s, 0.25 ps, 2.4%; branch 1 at q = (1/5, 0, 0), ×6, 9 cm⁻¹, 1.3 km/s, 1.2 ps, 2.1%; branch 2 at q = (0, 0, 1/5), ×2, 8 cm⁻¹, 1.4 km/s, 3.5 ps, 1.8%; branch 1 at q = (0, 0, 1/5), ×2, 8 cm⁻¹, 1.4 km/s, 3.5 ps, 1.8%; branch 2 at q = (1/5, 0, 1/5), ×6, 15 cm⁻¹, 1.4 km/s, 1.1 ps, 1.7%; branch 2 at q = (0, 1/5, 2/5), ×6, 16 cm⁻¹, 1.2 km/s, 1.2 ps, 1.1%; branch 2 at q = (1/5, 0, 0), ×6, 10 cm⁻¹, 1.2 km/s, 0.72 ps, 1.1%. The modes nearest Γ also stand for the longer waves that the mesh misses, so their shares, and those of the lowest frequencies, depend on the mesh. The four-phonon rates are sampled at random, so the lifetime and share of a mode that is scattered mostly that way can be far off.", "It would be 15% higher without four-phonon scattering, the same with one isotope of each element, and the same by relaxation times. Tunnelling between modes gives 93% of it, or 0.55 W/(m K), which is left out of the shares of the heat above. In grains of 100 nm, whose walls scatter every phonon, it is 0.59 W/(m K), or 100% as much. That includes 0.55 W/(m K) of tunnelling, which was calculated again with the walls' scattering added to the modes' widths. Of the heat in those grains, tunnelling aside, half is carried below 77 cm⁻¹ and nine tenths below 516, and the lowest three branches carry 31%. With tunnelling, the conductivity within such a grain is 0.61 W/(m K) along a, 0.61 along b and 0.56 along c. Tunnelling isn't calculated again for the mean values without four-phonon scattering and with one isotope of each element, but is held at 0.55 W/(m K).", "By the fitted force constants, the lowest optical mode at Γ is 31 cm⁻¹, with 70% of its kinetic energy on Ag, 17% on F and 13% on Cr; and the lowest mode of the waves that double the cell, at q = (0, 1/2, 1), is 24 cm⁻¹, moving the atoms mostly perpendicular to c, with 71% of its kinetic energy on Ag and 20% on F. Under 40 cm⁻¹ the fit can be off by tens of cm⁻¹, and can hide a weak instability. A mode can be low because its atoms are heavy, so these shares needn't show which atom is held most loosely.", "At 600 K its phonons are strongly damped. Heat then also shifts their frequencies, which is left out, and can change the value by a third or more.", "A separate calculation of its harmonic spectrum, by frozen waves, found no imaginary mode at its own wavevectors.", "The remaining notes are on the crystal's structure and ground state.", "The magnetic order is undecided, since the lowest states are too close to rank with confidence.", "The gap depends on the order: in r²SCAN+U and on the same k-points, another state, with opposed spins and no net moment, has a gap that is 0.06 eV wider."]}, "run_times": {"this_property": ["Drawing of randomly displaced supercells: 2 s on 4 vCPUs (AMD EPYC).", "r²SCAN+U single point, 74 runs (spin-polarised): from 20 s (80 atoms, 4 k-points) to 2.0 min (100 atoms, 12 k-points) on 16 vCPUs (AMD EPYC), summing to 60 min.", "PBEsol+U single point, 2 runs (20 atoms, spin-polarised): 13 s (32 k-points) and 24 s (175 k-points) on 4 vCPUs (AMD EPYC).", "PBEsol+U relaxation (20 atoms, 32 k-points, spin-polarised, 14 steps): 49 s on 4 vCPUs (AMD EPYC).", "PBEsol+U relaxation (20 atoms, 54 k-points, spin-polarised, 2 steps): 10 s on 16 vCPUs (AMD EPYC).", "PBEsol+U single point with band energies, 3 runs (20 atoms, 175 k-points, spin-polarised): from 11 s (bands at 10 k-points) to 19 s (bands at 41 k-points) on 16 vCPUs (AMD EPYC), summing to 42 s.", "PBEsol+U DFPT permittivity and Born charges with their ground state (20 atoms, 100 k-points, further k-points of its own for the field's response, spin-polarised): 61 s on 16 vCPUs (AMD EPYC).", "phono3py and FourPhonon, phonon Boltzmann transport with three-phonon scattering and randomly sampled four-phonon processes, after a fit of force constants to given forces (20 atoms, 375 three-phonon q-points): 6.0 min on 16 vCPUs (AMD EPYC).", "Together these used 18 vCPU-hours."]}}